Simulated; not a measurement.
{"material": "amorphous SiO₂/largely crystalline HfO₂ with an oxide layer of 75% U and 25% B", "family": "dipole layers between amorphous silica and largely crystalline hafnia", "design": {"dopant": "U", "codopant": "B", "share": 25}, "added_cations_1e14_per_cm2": {"B": 1.81, "U": 5.44}, "method": "Learned potentials made this structure. NEP89 quenched the two films, and PET-MAD relaxed them, and then, with every mass set to 25 u, melted the middle of the stack at 5000 K, held it at 3200 K for 4.5 ps, cooled it to 1400 K in 9 ps and then to 100 K, and relaxed it. r²SCAN at 500 eV (PAW, Γ point, dipole correction) then relaxed it for up to 12 steps, towards 0.12 eV/Å. Atoms tagged 0 stayed where the potentials put them, and those tagged 2 moved as one body. The undoped stacks' and crystalline oxides' values were calculated beforehand in the DFT code, with the same PAW files. A threshold shift is the vacuum step of a blank, which is the same stack with a layer of HfO₂, less this stack's.", "check_against_measurements": "This method missed its check: for six elements, differences between mean shifts were 0.32 V off, where 0.25 was allowed and predicting no change gives 0.44. That supports a large change's direction, and not its size. The other quantities are unchecked. No measured shift was compared for B. No measured shift was compared for U.", "limits": "There is no silicon channel, gate metal or fixed charge, and the layer was put at the interface by hand. The potentials have no explicit long-range electrostatics. PET-MAD's energies favour large dipoles more than r²SCAN's do, so it probably exaggerates differences between layers. The slab's free faces can set its gap. The melt's height is fixed by an assumed volume for each oxide, which the added thickness mostly repeats.", "note": "This is one small glass. Its step scatters from glass to glass by 0.6 to 1.2 V, depending on the layer, so only the mean of many is a prediction. A state's shares are as the DFT code divides it among the atoms, and another division would give other shares.", "zero_of_the_shifts": "The blank only adds HfO₂ to HfO₂, which should shift nothing, yet its vacuum step lies 0.26 ± 0.05 V from that of the stack with no layer, for an unknown cause. So the zero of these shifts is unsure by about that much, and those from the blank were mostly more negative than the measured ones.", "threshold_shift_of_all_cells_V": {"mean": -0.336, "standard_error": 0.064, "cells": 117, "mean_from_the_stack_with_no_layer": -0.076}, "r2SCAN": {"vacuum_step_hafnia_less_silica_eV": -0.734, "slab_gap_eV": 1.087, "highest_filled_state_shares": {"O": 0.94, "Si": 0.0, "Hf": 0.05, "U": 0.01, "B": 0.0}, "lowest_empty_state_shares": {"O": 0.09, "Si": 0.0, "Hf": 0.0, "U": 0.91, "B": 0.0}, "threshold_shift_V": -0.437, "largest_force_left_eV_per_angstrom": 0.111, "dopants": {"B": {"effective_coordination_number": 2.96, "oxygen_bond_angstrom": 1.377, "share_of_its_oxygens_on_Si": 0.17, "share_of_its_oxygens_on_Hf": 0.5}, "U": {"effective_coordination_number": 4.46, "oxygen_bond_angstrom": 2.006, "share_of_its_oxygens_on_Si": 0.27, "share_of_its_oxygens_on_Hf": 0.38}}, "Si_O_Si_bridges": 43, "oxygens_on_one_Si": 10, "O_O_bonds": 0}, "structure_from_the_learned_potentials": {"cell_angstrom": [10.5, 10.5, 30.0], "elements": "O O O O O Si Si O O O O O O O Si O O Si O O O Si Si Si Si O O Si O O O Si O Si O O O O O O O Si O O O Si O Si O O Si Si O O Si O Si O O Si Si O O O Si O Si O O Si O Si Hf Hf Hf Hf Hf O O O O Hf O O Hf O Hf Hf Hf O O O O Hf O Hf O O O O O O O O O O O O O O O Hf Hf O Hf O Hf O O O Hf O Hf O O O O Hf O Hf O Hf Hf Hf O O O O O O O O O Hf O O U O O O O O B O O O O U O U B U O O O O O U O O O O U", "tags": "11101111001111100001111010001011000001101101100001000001001011000110000121212121212221212211122211122221221121121221221211112211111121221221221111111111111111111111111111111", "positions_angstrom": [[3.877, 2.949, 14.87], [4.638, 7.179, 11.17], [2.262, 4.461, 9.873], [6.349, 4.383, 5.701], [6.976, 8.923, 9.295], [3.909, 4.194, 15.95], [1.848, 4.136, 11.4], [5.941, 5.046, 11.281], [3.03, 7.819, 6.054], [0.044, 4.913, 8.432], [9.071, 3.619, 14.53], [8.033, 3.793, 11.916], [5.72, 1.628, 18.257], [0.221, 4.225, 11.592], [3.137, 7.008, 11.773], [4.617, 9.996, 6.222], [5.6, 1.878, 5.708], [1.66, 4.864, 8.488], [2.139, 3.711, 7.456], [9.652, 1.802, 12.116], [7.354, 7.316, 11.309], [6.518, 3.569, 11.277], [2.483, 9.044, 9.427], [7.954, 4.515, 5.966], [6.033, 6.533, 10.738], [3.749, 8.804, 8.402], [10.024, 2.492, 7.387], [2.183, 3.877, 5.835], [6.556, 2.864, 9.84], [4.959, 3.397, 7.781], [1.577, 6.378, 15.041], [9.496, 3.182, 11.361], [3.728, 3.622, 5.405], [8.817, 10.15, 6.102], [9.662, 0.844, 5.37], [1.021, 2.878, 5.24], [1.15, 9.013, 8.4], [3.945, 0.719, 12.32], [6.275, 6.431, 9.141], [2.187, 6.271, 7.893], [6.603, 3.088, 14.629], [3.09, 6.916, 14.807], [5.723, 0.973, 8.18], [10.389, 0.066, 10.112], [2.312, 7.925, 10.656], [6.803, 7.678, 8.252], [1.872, 5.429, 5.426], [10.202, 9.527, 8.884], [5.679, 7.827, 7.083], [5.701, 8.704, 16.555], [5.149, 3.364, 6.153], [10.038, 2.383, 5.759], [9.385, 9.998, 7.603], [8.171, 4.303, 7.581], [5.798, 0.552, 6.598], [4.104, 2.072, 9.927], [9.48, 3.697, 8.329], [8.848, 3.365, 5.219], [2.249, 2.549, 11.565], [4.233, 8.568, 6.888], [8.018, 8.575, 10.518], [9.241, 3.068, 9.774], [7.244, 10.468, 6.218], [8.555, 5.945, 5.449], [9.135, 7.288, 6.168], [5.12, 4.075, 16.968], [5.316, 2.327, 8.934], [8.223, 7.359, 7.527], [0.26, 7.228, 6.346], [1.817, 6.752, 6.381], [8.934, 8.699, 5.367], [3.175, 1.298, 10.999], [0.922, 1.372, 24.344], [9.627, 4.916, 20.424], [3.516, 3.122, 23.26], [5.066, 8.323, 20.491], [8.765, 6.622, 23.236], [3.9, 3.16, 21.13], [2.4, 4.87, 22.964], [10.317, 1.901, 19.094], [7.645, 4.872, 22.952], [6.812, 3.624, 17.832], [4.887, 3.126, 24.733], [7.329, 10.116, 24.77], [6.181, 1.37, 24.356], [5.726, 0.846, 15.553], [3.517, 6.623, 23.257], [6.444, 10.345, 17.6], [8.763, 10.121, 23.235], [2.074, 3.119, 24.781], [10.384, 5.355, 16.844], [3.563, 6.676, 21.192], [6.18, 9.306, 19.276], [6.182, 4.871, 24.353], [10.132, 3.121, 24.711], [0.926, 4.869, 24.346], [3.205, 7.556, 13.305], [9.766, 0.698, 14.584], [0.866, 4.537, 19.372], [4.927, 1.378, 22.774], [4.927, 8.372, 22.773], [7.33, 6.622, 24.767], [2.072, 6.622, 24.773], [9.851, 8.406, 13.533], [7.646, 8.371, 22.949], [10.174, 1.375, 22.755], [8.892, 3.206, 21.107], [9.456, 7.655, 18.754], [10.174, 8.376, 22.756], [6.738, 1.277, 20.657], [9.069, 9.973, 21.12], [6.183, 8.369, 24.351], [2.591, 10.051, 18.792], [7.33, 3.123, 24.769], [0.926, 8.373, 24.344], [8.807, 6.635, 21.149], [3.515, 10.125, 23.256], [4.886, 10.125, 24.728], [7.476, 5.203, 16.409], [2.071, 10.122, 24.777], [9.837, 0.815, 17.374], [0.744, 6.48, 20.863], [8.652, 1.275, 20.396], [6.016, 6.607, 20.391], [10.133, 6.623, 24.711], [4.886, 6.623, 24.733], [1.355, 8.656, 19.868], [9.956, 8.24, 20.582], [6.068, 3.732, 19.682], [8.789, 6.482, 17.338], [1.427, 3.674, 13.936], [4.915, 4.977, 20.652], [8.763, 3.122, 23.236], [4.892, 1.63, 20.216], [2.398, 1.374, 22.961], [10.174, 4.87, 22.758], [6.512, 6.242, 13.878], [2.401, 8.375, 22.963], [4.924, 4.876, 22.774], [3.9, 10.255, 20.666], [10.13, 10.127, 24.71], [7.645, 1.371, 22.958], [0.917, 10.242, 17.724], [1.466, 2.93, 18.336], [3.997, 5.579, 15.094], [8.26, 9.756, 11.613], [5.063, 1.608, 13.861], [3.884, 9.951, 17.285], [9.518, 6.085, 14.089], [2.64, 0.002, 10.153], [3.447, 8.07, 15.882], [6.971, 0.826, 13.334], [9.53, 7.466, 14.456], [1.327, 10.41, 12.755], [2.471, 4.108, 16.762], [5.5, 2.835, 12.271], [8.157, 2.391, 16.845], [2.192, 6.619, 19.553], [3.482, 5.225, 19.125], [10.119, 10.206, 12.293], [4.369, 8.856, 16.553], [8.042, 1.464, 14.948], [2.818, 1.591, 18.972], [3.614, 8.031, 19.007], [9.13, 7.659, 15.752], [8.436, 4.889, 18.78], [8.32, 0.367, 18.642], [0.661, 4.489, 15.323], [9.433, 8.305, 9.754], [0.432, 2.511, 16.654], [2.572, 5.471, 12.04], [8.107, 10.363, 16.296], [7.678, 4.947, 14.238]]}, "structure_after_r2SCAN": {"cell_angstrom": [10.5, 10.5, 30.0], "elements": "O O O O O Si Si O O O O O O O Si O O Si O O O Si Si Si Si O O Si O O O Si O Si O O O O O O O Si O O O Si O Si O O Si Si O O Si O Si O O Si Si O O O Si O Si O O Si O Si Hf Hf Hf Hf Hf O O O O Hf O O Hf O Hf Hf Hf O O O O Hf O Hf O O O O O O O O O O O O O O O Hf Hf O Hf O Hf O O O Hf O Hf O O O O Hf O Hf O Hf Hf Hf O O O O O O O O O Hf O O U O O O O O B O O O O U O U B U O O O O O U O O O O U", "tags": "11101111001111100001111010001011000001101101100001000001001011000110000121212121212221212211122211122221221121121221221211112211111121221221221111111111111111111111111111111", "positions_angstrom": [[4.029, 2.992, 14.857], [4.642, 7.237, 11.114], [2.256, 4.463, 9.876], [6.349, 4.383, 5.701], [6.971, 8.937, 9.277], [4.041, 4.3, 15.872], [1.858, 4.182, 11.413], [5.906, 5.091, 11.325], [3.03, 7.819, 6.054], [0.044, 4.913, 8.432], [9.235, 3.773, 14.525], [8.034, 3.897, 11.892], [5.918, 1.83, 18.223], [0.229, 4.245, 11.616], [3.154, 7.069, 11.747], [4.617, 9.996, 6.222], [5.6, 1.878, 5.708], [1.66, 4.864, 8.488], [2.139, 3.711, 7.456], [9.56, 1.858, 12.125], [7.354, 7.347, 11.298], [6.503, 3.619, 11.291], [2.489, 9.08, 9.416], [7.954, 4.515, 5.966], [6.033, 6.556, 10.735], [3.749, 8.804, 8.402], [10.024, 2.492, 7.387], [2.183, 3.877, 5.835], [6.549, 2.91, 9.852], [4.959, 3.397, 7.781], [1.789, 6.627, 15.203], [9.478, 3.246, 11.356], [3.728, 3.622, 5.405], [8.817, 10.15, 6.102], [9.662, 0.844, 5.37], [1.021, 2.878, 5.24], [1.15, 9.013, 8.4], [3.957, 0.761, 12.327], [6.294, 6.428, 9.145], [2.187, 6.271, 7.893], [6.788, 3.185, 14.496], [3.301, 7.054, 14.788], [5.723, 0.973, 8.18], [10.409, 0.109, 10.078], [2.303, 7.981, 10.656], [6.803, 7.678, 8.252], [1.872, 5.429, 5.426], [10.202, 9.527, 8.884], [5.679, 7.827, 7.083], [6.064, 8.861, 16.6], [5.149, 3.364, 6.153], [10.038, 2.383, 5.759], [9.385, 9.998, 7.603], [8.171, 4.303, 7.581], [5.798, 0.552, 6.598], [4.114, 2.097, 9.937], [9.48, 3.697, 8.329], [8.848, 3.365, 5.219], [2.267, 2.596, 11.592], [4.233, 8.568, 6.888], [7.997, 8.612, 10.511], [9.25, 3.073, 9.777], [7.244, 10.468, 6.218], [8.555, 5.945, 5.449], [9.135, 7.288, 6.168], [5.253, 4.217, 16.888], [5.325, 2.337, 8.939], [8.223, 7.359, 7.527], [0.26, 7.228, 6.346], [1.817, 6.752, 6.381], [8.934, 8.699, 5.367], [3.175, 1.335, 11.004], [1.024, 1.623, 24.293], [9.754, 5.17, 20.396], [3.619, 3.373, 23.208], [5.22, 8.552, 20.472], [8.867, 6.873, 23.185], [3.98, 3.403, 21.08], [2.502, 5.122, 22.912], [10.576, 2.094, 19.142], [7.747, 5.124, 22.9], [6.909, 3.752, 17.803], [4.99, 3.377, 24.681], [7.432, 10.367, 24.718], [6.284, 1.621, 24.304], [6.045, 1.068, 15.612], [3.62, 6.875, 23.205], [6.714, 10.564, 17.641], [8.865, 10.373, 23.184], [2.176, 3.37, 24.729], [10.444, 5.615, 16.85], [3.621, 6.915, 21.113], [6.389, 9.527, 19.302], [6.284, 5.123, 24.301], [10.234, 3.372, 24.66], [1.028, 5.12, 24.295], [3.274, 7.644, 13.264], [9.895, 0.884, 14.478], [0.982, 4.79, 19.315], [5.029, 1.629, 22.723], [5.029, 8.623, 22.721], [7.433, 6.873, 24.716], [2.175, 6.873, 24.722], [9.887, 8.578, 13.536], [7.748, 8.622, 22.897], [10.276, 1.626, 22.703], [9.014, 3.472, 21.053], [9.586, 7.854, 18.708], [10.277, 8.627, 22.705], [6.913, 1.571, 20.588], [9.182, 10.194, 21.08], [6.286, 8.62, 24.3], [2.844, 10.281, 18.687], [7.432, 3.374, 24.718], [1.028, 8.624, 24.292], [8.935, 6.893, 21.09], [3.617, 10.376, 23.204], [4.988, 10.376, 24.676], [7.577, 5.325, 16.336], [2.174, 10.373, 24.725], [10.07, 1.083, 17.407], [0.884, 6.75, 20.811], [8.832, 1.528, 20.41], [6.112, 6.822, 20.358], [10.235, 6.874, 24.659], [4.988, 6.874, 24.681], [1.495, 8.885, 19.727], [10.084, 8.488, 20.54], [6.108, 3.95, 19.626], [8.787, 6.683, 17.362], [1.574, 3.968, 13.991], [4.994, 5.207, 20.613], [8.865, 3.374, 23.185], [5.038, 1.888, 20.21], [2.501, 1.625, 22.91], [10.276, 5.121, 22.707], [6.705, 6.42, 13.857], [2.503, 8.626, 22.912], [5.027, 5.128, 22.722], [4.053, 10.479, 20.582], [10.232, 10.379, 24.658], [7.748, 1.622, 22.906], [1.19, 10.522, 17.617], [1.672, 3.166, 18.356], [4.135, 5.651, 14.962], [8.23, 9.806, 11.585], [5.14, 1.578, 13.867], [4.179, 10.096, 17.203], [9.712, 6.24, 14.032], [2.647, 0.045, 10.135], [3.871, 8.199, 15.773], [6.903, 0.853, 13.318], [9.588, 7.598, 14.432], [1.323, 10.527, 12.623], [2.62, 4.283, 16.709], [5.511, 2.864, 12.292], [8.312, 2.574, 16.825], [2.304, 6.882, 19.467], [3.566, 5.444, 19.07], [10.108, 10.277, 12.212], [4.728, 8.992, 16.52], [8.207, 1.621, 14.913], [3.076, 1.824, 18.884], [3.789, 8.253, 18.939], [9.097, 7.756, 15.69], [8.516, 5.105, 18.749], [8.539, 0.596, 18.649], [0.764, 4.76, 15.365], [9.437, 8.342, 9.792], [0.576, 2.774, 16.696], [2.574, 5.544, 12.011], [8.402, 10.591, 16.284], [7.828, 5.097, 14.218]]}, "run_times": ["melt and quench of 2 cells with the learned potential PET-MAD, 64 runs (173 atoms): 2,401 to 6,276 s each on 4 vCPUs (AMD EPYC, Intel Xeon).", "r²SCAN relaxation, 126 runs (173 atoms): 574 to 7,458 s each on 16 vCPUs (AMD EPYC, Intel Xeon).", "HSE06 single point, 4 runs (173 atoms): 693 to 2,666 s each on 16 vCPUs (AMD EPYC, Intel Xeon)."]}